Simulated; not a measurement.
{"formula": "Ca2CuZn3Ge4", "space_group": "P-4m2", "property": "plasma frequency and Fermi velocity", "method": {"name": "r²SCAN", "program": "The DFT code and BoltzTraP2 26.3.1", "known_error": "In our tests on 28 metals, its plasma frequencies missed the measured ones by 13% in the median and were mostly too high, most of all in the magnets Fe and FeSn, at 1.7 and 2.6 times the measured."}, "notes": ["BoltzTraP2 interpolated the bands from 13200 irreducible k-points. The sums over the Fermi surface are at 300 K, without spin–orbit coupling. The plasma frequency is Drude's, unscreened. All electrons are taken to have one mean free path λ, which isn't calculated. Correlations that make electrons heavier are left out."], "values": {"plasma_frequency_eV": 4.72, "rms_fermi_velocity_1e5_m_per_s": 8.22, "resistivity_times_mean_free_path_1e-16_ohm_m2": 19.7, "lowest_plasma_frequency_eV": 2.53, "highest_plasma_frequency_eV": 5.5, "resistivity_times_mean_free_path_along_best_axis_1e-16_ohm_m2": 14.9, "resistivity_times_mean_free_path_along_worst_axis_1e-16_ohm_m2": 55.5}, "structure": {"cell": {"a": 4.182, "c": 10.659}, "sites": [["Ca", "2g", 0, 0.5, 0.2393], ["Cu", "1a", 0, 0, 0], ["Zn", "1b", 0.5, 0.5, 0], ["Zn", "2g", 0, 0.5, 0.641], ["Ge", "1c", 0.5, 0.5, 0.5], ["Ge", "1d", 0, 0, 0.5], ["Ge", "2g", 0, 0.5, 0.8685]], "relaxed_in": "r²SCAN", "starting_structure": "a calculated one from the Alexandria database"}, "ground_state": {"method": "r²SCAN", "program": "dft", "energy_above_hull_meV_per_atom": 38, "magnetic_order": "none"}, "notes_on_the_results": {"notes": ["The plasma frequency is 5.50 eV in the ab plane and 2.53 along c, with a root mean square of 4.72. On their own k-mesh, these sums have 0.23 states per eV and atom at the Fermi level.", "The resistivity times λ is 14.9 × 10⁻¹⁶ Ω m² in the ab plane and 55.5 along c, with a harmonic mean of 19.7."]}, "run_times": {"this_property": ["r²SCAN single point with band energies (10 atoms, 256 k-points, bands at 50 k-points): 34 s on 4 vCPUs (AMD EPYC).", "r²SCAN single point with band energies, 20 runs (10 atoms, 256 k-points): from 14 s (bands at 276 k-points) to 67 s (bands at 1,886 k-points) on 16 vCPUs (AMD EPYC), summing to 14 min.", "BoltzTraP2, band interpolation and Boltzmann transport, 5 runs (10 atoms, 6 bands): from 5 s (50 irreducible k-points) to 28 s (1,768 irreducible k-points) on 4 vCPUs (AMD EPYC), summing to 58 s.", "BoltzTraP2, band interpolation and Boltzmann transport, 2 runs (10 atoms, 6 bands): 2.5 min (4,761 irreducible k-points) and 17 min (13,200 irreducible k-points) on 32 vCPUs (AMD EPYC).", "Together these used 14 vCPU-hours."]}}